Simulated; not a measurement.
{"material": "ScIr₂ on AlGaN₂(000-1)", "family": "contacts to nitride semiconductors", "design": {"semiconductor": "AlGaN2", "face": "(000-1)", "contact": "ScIr2"}, "name": "ScIr₂ on AlGaN₂(000-1)", "semiconductor": "AlGaN2", "semiconductor_face": "(000-1)", "contact": "ScIr2", "contact_structure": "relaxed from COD 2310175", "contact_space_group": "Fd-3m", "spin": "none, so any magnetic order is left out", "terminating_element": null, "segregated_element": null, "method": "Periodic cells of alternating semiconductor and contact, each with two interfaces and its own orientation of the contact, which takes the strain. The learned potential PET-MAD chose each cell's endings and arrangement. Our DFT code then relaxed all but the semiconductor's middle in r²SCAN (PAW, 480 eV). A barrier joins r²SCAN's Fermi level to the bulk's HSE06 band edges through the electrostatic potential in that middle, with spin–orbit coupling in the valence edge. It is the named face's, and the interface energy is the mean of that face's and the opposite one's. The interface energy is against the bulk semiconductor and the strained contact, whose strain energy is the learned potential's, at the chemical potentials given, which are in the middle of any range that is left free, and against the pure element for any added atoms. That with no reservoir has each cell at the potentials that favour it least, of those that the two crystals allow with the difference between the two mixed elements held as given. A relaxation has settled once its forces are under 0.12 eV/Å and the next step promises under 0.03 eV, or once they are under 0.35 eV/Å and two steps have gained under 0.03 eV.", "check_against_measurements": {"summary": "This method failed its comparison with measurements on such contacts. Against published electron barriers of 13 contacts on GaN and AlN, it was 1.16 eV off (root mean square), though studies of n-type and p-type layers differ by more than that among themselves. Within one study, the difference between two contacts was 1.00 eV off, which is worse than the 0.42 eV of predicting none. AlGaN₂, BN, most compounds and interface energies are unchecked. That comparison came before the search was made to favour stoichiometric faces, and a rerun of most of its cases was still worse than predicting none. The calculated gaps of GaN and AlN are 3.15 and 5.61 eV, against a measured 3.43 (Liu et al., MRS Proceedings) and 6.02 (Physical Review B 82, 075208, 2010). So these values are this method's, and aren't known to be a real contact's.", "properties": {}}, "notes": ["with one cell, the barrier is that of the arrangement found, and another search could give a different one", "across this face the ordered alloy is a stack of pure planes, and each face is tried with only three of its four endings, so which parent compound's layer the contact meets, and a surplus of up to a plane, needn't be a preference", "on this polar face the barrier is rough, as the potential's slope in the semiconductor's middle is followed in a straight line to the face", "every interface is clean and at 0 K; the search lets the outer 3 to 4 Å of each crystal mix, which for a reactive metal can take up most or all of the contact, as that may be only 11 Å thick", "the search is short and can miss the lowest arrangement, and the barriers have no image lowering or band bending", "the k-mesh is shifted to leave out the zone's centre, so states at a band's very edge aren't sampled; a negative barrier means that the Fermi level lies in the band, and its size is rough", "VASP supplied the band edges' small steps from the k-mesh to the true extrema, and the spin–orbit shift", "the two mixed elements' chemical potentials differ as the energies of formation of AlN and GaN do, or as nearly as the contact allows", "in choosing the cells, any more or less N than a stoichiometric face has was priced at whichever end of the semiconductor's range of chemical potentials favours it least", "AlGaN₂ is an ordered crystal, which stands for the alloy with equal parts", "the search could add or remove outer atoms, so the element that meets the contact needn't be the one that usually ends this face"], "caution": "Some of these results are doubtful; see the notes after them.", "electron_barrier_eV": 0.04, "hole_barrier_eV": 4.14, "hse06_band_gap_eV": 4.18, "interface_energy_J_per_m2": 1.63, "interface_energy_with_no_reservoir_J_per_m2": 2.98, "values_are": "means over the cells", "cells_without_a_result": 0, "barrier_standard_error_eV": 0.27, "barrier_standard_error_is": "from the 0.27 eV by which such a contact's cells usually scatter", "chemical_potentials_against_the_elements_eV": {"Al": -2.6, "Ga": -0.65, "N": -0.65, "Sc": -1.24, "Ir": -0.62}, "cells": [{"contact_face": "(111)", "contact_strains_percent": [4.7, 4.7], "area_angstrom2": 25.7, "formula": "Al14Ga13Ir11N27Sc9", "electron_barrier_eV": 0.04, "hole_barrier_eV": 4.14, "interface_energy_J_per_m2": 1.63, "rough_electron_barrier_at_the_opposite_face_eV": 2.84, "depth_of_the_deepest_atom_whose_bonding_differs_from_the_bulks_angstrom": 5.1, "k_mesh": [6, 6, 1], "largest_force_eV_per_angstrom": 0.09, "relaxation_settled": true, "thickest_mixed_layer_angstrom": 1.3, "contact_atoms": 20, "contact_atoms_over_3.6_angstrom_from_the_semiconductors": 12, "structure_from_the_learned_potential": {"lattice_angstrom": [[4.718, 2.724, 0.0], [-4.718, 2.724, 0.0], [3.258, 1.756, 37.516]], "species": ["Ir", "Ir", "Ir", "Sc", "Ga", "Sc", "N", "N", "N", "Al", "Al", "Ga", "N", "N", "Ga", "N", "Ga", "Al", "Al", "Al", "N", "N", "N", "Ga", "Ga", "Ga", "N", "N", "N", "Al", "Al", "Al", "N", "N", "N", "Ga", "Ga", "Ga", "N", "N", "N", "Al", "Al", "Al", "N", "N", "N", "Ga", "Ga", "Ga", "N", "N", "N", "Al", "Al", "Al", "N", "N", "N", "Sc", "Sc", "Sc", "Ir", "Ir", "Ir", "Sc", "Ir", "Sc", "Ir", "Ir", "Ir", "Sc", "Ir", "Sc"], "cartesian_positions_angstrom": [[-0.764, 1.372, -15.049], [-3.33, 2.701, -14.872], [-0.943, 4.267, -14.914], [1.479, 2.878, -13.679], [-1.59, 2.641, -13.166], [-0.661, -0.385, -11.966], [2.114, 3.194, -11.634], [-0.897, 2.974, -11.423], [0.728, 0.398, -10.736], [0.735, 2.286, -10.689], [-2.391, 2.127, -10.625], [0.755, 0.438, -8.67], [0.83, 2.393, -8.815], [-2.244, 2.215, -8.758], [-0.722, 3.06, -7.778], [4.17, 2.408, -7.466], [2.278, 3.249, -7.764], [-1.537, 2.696, -5.356], [-0.075, -0.044, -5.537], [1.556, 2.762, -5.364], [-3.179, 3.607, -4.947], [-1.557, 0.894, -4.772], [-0.005, 3.656, -4.765], [-3.145, 3.632, -2.846], [-1.573, 0.908, -2.846], [0.0, 3.632, -2.846], [-1.573, 2.724, -2.178], [0.0, 0.0, -2.178], [1.573, 2.724, -2.178], [-1.573, 2.724, -0.286], [0.0, 0.0, -0.286], [1.573, 2.724, -0.286], [-3.145, 3.632, 0.286], [-1.573, 0.908, 0.286], [0.0, 3.632, 0.286], [-3.145, 3.632, 2.252], [-1.573, 0.908, 2.252], [0.0, 3.632, 2.252], [-1.573, 2.724, 2.919], [0.0, 0.0, 2.919], [1.573, 2.724, 2.919], [-1.572, 2.725, 4.793], [0.001, 0.0, 4.793], [1.574, 2.725, 4.793], [-3.146, 3.633, 5.402], [-1.571, 0.908, 5.402], [-0.001, 3.631, 5.402], [-1.57, 0.907, 7.331], [1.573, 0.914, 7.331], [-0.005, 3.632, 7.331], [-4.712, 2.722, 8.045], [1.571, 2.734, 8.045], [-1.58, 2.721, 8.045], [-4.668, 2.707, 9.89], [-1.614, 2.696, 9.89], [1.568, 2.778, 9.89], [1.575, 0.947, 10.615], [-0.032, 3.618, 10.617], [-1.542, 0.89, 10.618], [3.145, 1.82, 12.128], [-0.003, 1.821, 12.201], [1.566, 4.544, 13.128], [4.081, 3.052, 14.322], [-0.99, 3.099, 14.314], [1.598, 2.006, 14.312], [1.499, 4.472, 16.099], [0.021, 1.858, 16.372], [-1.641, 4.45, 16.928], [-4.204, 3.002, 18.424], [-1.664, 1.855, 18.438], [0.824, 3.011, 18.561], [-1.615, 4.443, 19.944], [-3.183, 1.891, 20.563], [-0.03, 1.722, 20.863]]}, "structure_relaxed_in_r2scan": {"lattice_angstrom": [[4.718, 2.724, 0.0], [-4.718, 2.724, 0.0], [3.238, 1.745, 37.544]], "species": ["Ir", "Ir", "Ir", "Sc", "Ga", "Sc", "N", "N", "N", "Al", "Al", "Ga", "N", "N", "Ga", "N", "Ga", "Al", "Al", "Al", "N", "N", "N", "Ga", "Ga", "Ga", "N", "N", "N", "Al", "Al", "Al", "N", "N", "N", "Ga", "Ga", "Ga", "N", "N", "N", "Al", "Al", "Al", "N", "N", "N", "Ga", "Ga", "Ga", "N", "N", "N", "Al", "Al", "Al", "N", "N", "N", "Sc", "Sc", "Sc", "Ir", "Ir", "Ir", "Sc", "Ir", "Sc", "Ir", "Ir", "Ir", "Sc", "Ir", "Sc"], "cartesian_positions_angstrom": [[-0.793, 1.295, -15.032], [-3.225, 2.89, -14.897], [-0.692, 4.193, -14.922], [1.553, 2.919, -13.683], [-1.506, 2.648, -13.178], [-0.655, -0.389, -11.92], [2.125, 3.198, -11.623], [-0.894, 2.983, -11.41], [0.729, 0.4, -10.727], [0.739, 2.285, -10.693], [-2.389, 2.131, -10.621], [0.779, 0.461, -8.654], [0.846, 2.413, -8.829], [-2.229, 2.224, -8.755], [-0.704, 3.094, -7.806], [4.183, 2.419, -7.469], [2.291, 3.26, -7.752], [-1.546, 2.692, -5.354], [-0.079, -0.045, -5.54], [1.552, 2.764, -5.375], [-3.178, 3.611, -4.91], [-1.56, 0.891, -4.759], [-0.014, 3.653, -4.757], [-3.145, 3.632, -2.846], [-1.573, 0.908, -2.846], [0.0, 3.632, -2.846], [-1.573, 2.724, -2.178], [0.0, 0.0, -2.178], [1.573, 2.724, -2.178], [-1.573, 2.724, -0.286], [0.0, 0.0, -0.286], [1.573, 2.724, -0.286], [-3.145, 3.632, 0.286], [-1.573, 0.908, 0.286], [0.0, 3.632, 0.286], [-3.145, 3.632, 2.252], [-1.573, 0.908, 2.252], [0.0, 3.632, 2.252], [-1.573, 2.724, 2.919], [0.0, 0.0, 2.919], [1.573, 2.724, 2.919], [-1.574, 2.724, 4.801], [-0.0, 0.001, 4.802], [1.571, 2.725, 4.802], [-3.146, 3.634, 5.394], [-1.573, 0.907, 5.394], [-0.003, 3.633, 5.394], [-1.57, 0.907, 7.342], [1.571, 0.914, 7.342], [-0.007, 3.631, 7.341], [-4.713, 2.721, 8.019], [1.57, 2.734, 8.018], [-1.582, 2.721, 8.019], [-4.677, 2.708, 9.896], [-1.613, 2.698, 9.897], [1.564, 2.772, 9.894], [1.572, 0.954, 10.556], [-0.039, 3.614, 10.559], [-1.54, 0.887, 10.558], [3.14, 1.823, 12.167], [-0.011, 1.822, 12.233], [1.56, 4.55, 13.246], [4.047, 3.075, 14.329], [-0.983, 3.109, 14.342], [1.577, 1.994, 14.338], [1.525, 4.477, 16.16], [-0.006, 1.874, 16.402], [-1.637, 4.467, 16.912], [-3.967, 3.078, 18.446], [-1.625, 1.508, 18.478], [0.643, 3.12, 18.547], [-1.583, 4.42, 19.966], [-3.104, 1.911, 20.593], [-0.006, 1.73, 20.868]]}}], "notes_on_the_results": {"notes": ["at electron barriers under 0.21 eV the Fermi level is inside r²SCAN's own conduction band, whose electrons may hold the barrier up", "the search could add or remove atoms at the chemical potentials given, as if from a reservoir, and the interface energy includes what that gained; had the two crystals been their only source, with pure elements left over or the alloy's proportions shifted, the same cells would give 2.98 J/m², or less if those elements reacted in turn"]}, "run_times": ["structure search with the learned potential PET-MAD (74 atoms): 282 s on 16 vCPUs (Intel Xeon).", "r²SCAN relaxation in our DFT code (74 atoms): 149 s on 16 vCPUs (AMD EPYC).", "r²SCAN single point in our DFT code (74 atoms): 150 s on 16 vCPUs (AMD EPYC)."]}